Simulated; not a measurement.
{"formula": "Na3Sn2Cl7", "space_group": "Cmc2_1", "property": "Mössbauer parameters", "of": {"nucleus": "119Sn"}, "method": {"name": "r²SCAN+rVV10", "program": "dft", "known_error": "In our tests its isomer shifts missed 27 measured ones by 0.12 mm/s on average, and its splittings were typically a quarter off, and too large for tin(II)."}, "notes": ["The parameters are for atoms at rest. Velocities are for the γ ray of 23.87 keV. The splitting has the sign of eQVzz, for the excited level's tabulated quadrupole moment Q of −132 mb (Stone, IAEA, INDC(NDS)-0833, 2021).", "The isomer shift is against CaSnO₃ or SnO₂, from the density at the nucleus by a straight line that is fitted to the measured shifts of 27 sites. How well it ranks similar crystals hasn't been tested.", "Spin–orbit coupling is left out, which can move the gradients at and beside Sn. In our tests it moved some heavy elements' by next to nothing, and Bi's in Bi₂Se₃ by over half.", "The remaining notes are on the crystal's structure and ground state.", "The gap of a halide in r²SCAN+rVV10 is typically 25 to 35% too narrow, by our tests."], "caution": "The crystal's structure or ground state is in some doubt; see the notes after the results.", "values": {"sites": {"Sn": {"isomer_shift_mm_per_s": 4.05, "quadrupole_splitting_mm_per_s": 0.57, "Vzz_1e21_V_per_m2": -6.8, "asymmetry": 0.23, "Vzz_axis": "at 52° to its shortest bond (to Cl)"}}}, "structure": {"cell": {"a": 23.43, "b": 6.978, "c": 7.549}, "sites": [["Na", "4a", 0, 0.2889, 0], ["Na", "8b", 0.2, 0.2637, 0.1293], ["Sn", "8b", 0.1005, 0.2178, 0.5438], ["Cl", "4a", 0, 0.0258, 0.7421], ["Cl", "8b", 0.0767, 0.4655, 0.2223], ["Cl", "8b", 0.1596, 0.0738, 0.8117], ["Cl", "8b", 0.2016, 0.3836, 0.4786]], "relaxed_in": "r²SCAN+rVV10", "starting_structure": "a calculated one from the Alexandria database"}, "ground_state": {"method": "r²SCAN+rVV10", "program": "dft", "energy_above_hull_meV_per_atom": 43, "magnetic_order": "none"}, "notes_on_the_results": {"notes": ["By Löwdin's projections, Sn's valence shell holds 1.90 s and 1.40 p electrons, of which the p orbital along the axis of Vzz holds 0.51 electrons, and the two across it 0.44 each on average. These counts move charge from anions to cations, so they compare only between sites with like neighbours, and to about 0.03 electron. In our tests an imbalance of under 0.2 electron followed the gradient poorly. In a few test crystals an s electron was worth about +3.6 mm/s of shift, and a p electron −0.4.", "The remaining notes are on the crystal's structure and ground state.", "The crystal's relaxation moved far from the starting structure."]}, "run_times": {"this_property": ["r²SCAN+rVV10 single point with electric field gradients (24 atoms, 72 k-points): 28 s on 16 vCPUs (Intel Xeon).", "r²SCAN+rVV10 single point (24 atoms, 72 k-points): 42 s on 16 vCPUs (Intel Xeon).", "Together these used 19 vCPU-minutes."]}}